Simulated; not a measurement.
{"formula": "Sb4O5Cl2", "space_group": "P2_1/c", "property": "Seebeck coefficient against doping and temperature", "of": {"carriers": "electrons"}, "method": {"name": "Boltzmann equation at a constant relaxation time, on HSE06's bands with spin–orbit coupling, as our own script fitted them to its levels and r²SCAN's", "program": "The DFT code and BoltzTraP2 26.3.1", "known_error": "In our only tests with gaps over 1 eV in r²SCAN, on three oxides and TiCoSb, whose gaps reach 2.2 eV, it fell short of all 14 measured coefficients, typically by a third. Our checks add no k-points between the lines that a note describes, so a value can occasionally be off by several times what they show, above all where many bands cross near an edge, as in a supercell."}, "notes": ["Each mass is that of one parabolic band with as many electrons and the same conductivity or Seebeck coefficient.", "The values without an axis are for grains of all orientations side by side. In so low a symmetry the axes are the conductivity's principal ones, which are found anew at each doping and temperature.", "While one sign of carrier conducts, the coefficient depends on how the relaxation time changes with energy, and not on its length. The second set of values has scattering in proportion to the density of states, which in doped crystals missed measurements by more, nearly always falling short, and sometimes had the wrong sign.", "The highest power factor is sought among the dopings of 10¹⁷ to 10²¹ per cm³ that give the coefficient the carriers' own sign, and leave the Fermi level within 0.5 eV of the gap.", "Doping only moves the Fermi level in the static crystal's bands, which is crude at 10²¹ per cm³. Phonon drag and polarons are left out, and whether the crystal can be so doped or so heated isn't calculated.", "The remaining notes are on the crystal's structure and ground state.", "The gap in r²SCAN+rVV10 is typically 20 to 30% too narrow, by our tests.", "With spin–orbit coupling a gap in r²SCAN+rVV10 is usually too narrow, so it needn't be nearer the real one than the gap without."], "values": {"net_doping_per_cm3": [1e+18, 1e+19, 1e+20, 1e+21], "seebeck_coefficient_microvolt_per_K": {"300 K": [-512, -318, -151, -52], "600 K": [-629, -432, -244, -102], "900 K": [-697, -499, -305, -138]}, "seebeck_coefficient_with_scattering_by_density_of_states_microvolt_per_K": {"300 K": [-437, -244, -86, -12], "600 K": [-545, -348, -164, -36], "900 K": [-610, -412, -221, -64]}, "seebeck_coefficient_by_axis_microvolt_per_K": {"best conducting": {"300 K": [-507, -313, -145, -49], "600 K": [-621, -424, -237, -97], "900 K": [-688, -490, -297, -130]}, "second": {"300 K": [-516, -323, -162, -62], "600 K": [-647, -450, -262, -110], "900 K": [-712, -514, -320, -143]}, "third": {"300 K": [-520, -325, -149, -37], "600 K": [-620, -423, -233, -98], "900 K": [-692, -494, -301, -147]}}, "conductivity_over_relaxation_time_1e18_per_ohm_m_s": {"300 K": [0.026, 0.25, 2.3, 17], "600 K": [0.021, 0.21, 2.0, 16], "900 K": [0.018, 0.18, 1.7, 14]}, "conductivity_over_relaxation_time_by_axis_1e18_per_ohm_m_s": {"best conducting": {"300 K": [0.039, 0.38, 3.4, 22], "600 K": [0.03, 0.3, 2.8, 21], "900 K": [0.025, 0.25, 2.4, 19]}, "second": {"300 K": [0.022, 0.21, 2.0, 19], "600 K": [0.02, 0.2, 1.9, 18], "900 K": [0.018, 0.18, 1.8, 16]}, "third": {"300 K": [0.016, 0.16, 1.5, 8.8], "600 K": [0.013, 0.13, 1.2, 8.5], "900 K": [0.011, 0.11, 1.0, 8.1]}}, "fermi_level_above_the_conduction_band_bottom_eV": {"300 K": [-0.09, -0.02, 0.05, 0.22], "600 K": [-0.24, -0.12, 0.01, 0.2], "900 K": [-0.43, -0.25, -0.06, 0.17]}, "conductivity_mass_in_electron_masses": {"300 K": [1.1, 1.1, 1.2, 1.7], "600 K": [1.3, 1.3, 1.4, 1.8], "900 K": [1.6, 1.6, 1.6, 2.0]}, "seebeck_mass_in_electron_masses": {"300 K": [1.2, 1.2, 1.3, 1.7], "600 K": [1.4, 1.4, 1.5, 1.8], "900 K": [1.6, 1.6, 1.6, 1.8]}, "highest_power_factor_over_relaxation_time_1e10_W_per_m_K2_s": {"300 K": 5.5, "600 K": 17, "900 K": 28}, "doping_at_that_power_factor_per_cm3": {"300 K": 2e+20, "600 K": 7e+20, "900 K": 9e+20}, "seebeck_coefficient_at_that_power_factor_microvolt_per_K": {"300 K": -113, "600 K": -118, "900 K": -148}, "gap_of_these_bands_eV": 3.41}, "structure": {"cell": {"a": 6.246, "b": 5.135, "c": 13.42, "beta": 98.51}, "sites": [["Sb", "4e", 0.1874, 0.223, 0.5536], ["Sb", "4e", 0.2074, 0.6143, 0.8001], ["O", "2a", 0, 0, 0], ["O", "4e", 0.0708, 0.0072, 0.4186], ["O", "4e", 0.0728, 0.1632, 0.2098], ["Cl", "4e", 0.4879, 0.2073, 0.885]], "relaxed_in": "r²SCAN+rVV10", "starting_structure": "a measured one from the Crystallography Open Database"}, "ground_state": {"method": "r²SCAN+rVV10", "program": "dft", "energy_above_hull_meV_per_atom": 0, "magnetic_order": "none"}, "notes_on_the_results": {"notes": ["The bands are r²SCAN's, corrected by a fit to HSE06's own levels at 35 k-points. Near the edges the fit misses a point that is left out of it by about 3 meV, on average.", "The bands have a gap of 3.41 eV, against a gap of 2.84 eV in r²SCAN with spin–orbit coupling.", "The sums count the calculated bands' states within 1.2 eV of the band edges, with BoltzTraP2's limit on the Fermi function's argument (fd._FD_XMAX) set to 60. For the second set, our script finds the mean squared velocity at each energy in bins of 0.005 meV, on up to eight randomly shifted k-meshes.", "BoltzTraP2 interpolated the bands from 819 k-points that symmetry leaves distinct, and misses further points near the edges by about 2 meV. The crystal's lattice planes lie up to 13.3 Å apart, so each k-point near a band edge was put on a line of 16 across the zone, at right angles to those planes. As a check, the sums were repeated with lines of half as many, and with a Fourier series that is smoother from one line to the next, each time with other random shifts. That changes the given tables of Seebeck coefficients and conductivities by 2% or less, with a coefficient's size taken as at least 86 μV/K and at most 500."]}, "run_times": {"this_property": ["r²SCAN single point (22 atoms, 24 k-points): 17 s on 4 vCPUs (AMD EPYC).", "r²SCAN single point (22 atoms, 100 k-points): 14 s on 16 vCPUs (AMD EPYC).", "r²SCAN single point with band energies, 2 runs (22 atoms, 24 k-points): 11 s (bands at 20 k-points) and 25 s (bands at 76 k-points) on 16 vCPUs.", "r²SCAN single point with band energies (22 atoms, 24 k-points, bands at 10 k-points): 20 s on 4 vCPUs (AMD EPYC).", "r²SCAN+SOC single point with band energies, 6 runs (22 atoms, 24 k-points): from 24 s (bands at 5 k-points) to 1.7 min (bands at 68 k-points) on 16 vCPUs (Intel Xeon), summing to 5.1 min.", "Gaussian-process model of a hybrid's correction to the bands, 3 runs: 1 to 2 s each on 4 vCPUs (AMD EPYC), summing to 4 s.", "HSE06+SOC single point with band energies, 3 runs (22 atoms, 8 k-points, light settings): from 2.1 min (bands at 9 k-points) to 3.9 min (bands at 12 k-points) on 32 vCPUs (Intel Xeon), summing to 8.8 min.", "r²SCAN+SOC single point with band energies, 9 runs (22 atoms, 24 k-points): from 72 s to 6.7 min (both of those: bands at 71 k-points) on 16 vCPUs (Intel Xeon), summing to 25 min.", "BoltzTraP2, band interpolation and Boltzmann transport, 3 runs (22 atoms, 12 bands): from 15 s (415 irreducible k-points) to 23 s (819 irreducible k-points) on 4 vCPUs (AMD EPYC), summing to 55 s.", "Together these used 13 vCPU-hours."]}}